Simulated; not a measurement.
{"formula": "Ba8InAl2", "space_group": "Immm", "property": "relaxed structure and formation energy", "method": {"name": "r²SCAN", "program": "dft", "known_error": "On alloys and other crystals with few anions or none in our tests, it missed measured formation enthalpies by 0.05 eV per atom and volumes by 1.5% on average. Its competing phases and elements may have used any of our builds. Put on one zero, their energies agreed within 0.13 meV per atom in nine of ten, but about one magnetic run in fifty ended in another state."}, "notes": ["A learned potential took the relaxation's first steps, and DFT finished it. No distortion of lower symmetry was looked for, except any that an order of spins or orbitals brings, so the crystal may be unstable against one.", "The hull is built from a list of measured and predicted phases of these elements, in the same method. Most of those were relaxed by a learned potential and then loosely by DFT, which in a few left the potential's cell as it was.", "The states at the Fermi level are averaged over about 0.1 eV.", "A label such as Ba1 counts that element's sites, in the structure's order.", "The formation energy is relative to bcc Ba, tetragonal In and fcc Al.", "Our list of phases has no other structure of this formula, so none was compared."], "caution": "Some of these results are doubtful; see the notes after them.", "structure": {"cell": {"a": 5.851, "b": 9.321, "c": 17.503}, "sites": [["Ba", "4g", 0, 0.3123, 0], ["Ba", "4i", 0, 0, 0.1471], ["Ba", "8l", 0, 0.2188, 0.3429], ["In", "2b", 0, 0.5, 0.5], ["Al", "4j", 0.5, 0, 0.3127]], "relaxed_in": "r²SCAN", "before_relaxation": {"source": "a calculated one from the Alexandria database", "space_group": "Immm", "cell": {"a": 5.845, "b": 9.557, "c": 17.453}, "sites": [["Ba", "4g", 0, 0.3152, 0], ["Ba", "4i", 0, 0, 0.1441], ["Ba", "8l", 0, 0.2185, 0.3404], ["In", "2b", 0, 0.5, 0.5], ["Al", "4j", 0.5, 0, 0.3126]]}}, "values": {"formation_energy_eV_per_atom": -0.156, "energy_above_hull_meV_per_atom": 66, "cohesive_energy_eV_per_atom": 2.51, "band_gap_eV": 0.0, "states_at_fermi_level_per_eV_per_atom": 0.48, "unenhanced_sommerfeld_coefficient_mJ_per_K2_per_mol_of_atoms": 1.13, "density_g_per_cm3": 4.41, "volume_Å3_per_atom": 43.39, "magnetic_order": "ferromagnetic", "kind_of_order_is_decided_in_this_method": false, "net_moment_μB_per_formula_unit": 1.12, "dimensions_of_bonding": 3, "is_polar": false, "nearest_neighbours_Å": {"Ba–Ba": 3.5, "Ba–Al": 3.61, "Ba–In": 3.8}, "neighbours": {"Ba1": "7 Ba (1 at 3.50, 2 at 3.89 and 4 at 4.03 Å), 2 Al at 3.72 Å and 2 In at 4.13 Å", "Ba2": "8 Ba (2 at 3.89, 4 at 3.93 and 2 at 3.99 Å), 2 In at 3.90 Å and 2 Al at 4.12 Å", "Ba3": "3 Al (2 at 3.61 and 1 at 3.78 Å), 1 In at 3.80 Å and 8 Ba at 3.93 to 4.41 Å", "In": "12 Ba (4 at 3.80, 4 at 3.90 and 4 at 4.13 Å) [cuboctahedron]", "Al": "10 Ba at 3.61 to 4.12 Å"}, "lowest_mixture_of_other_formulas": [{"formula": "Ba", "share_of_atoms": 0.35}, {"formula": "Ba4Al5", "space_group": "P6_3/mmc", "share_of_atoms": 0.327, "formation_energy_eV_per_atom": -0.292, "structure_is_from": "the Materials Project"}, {"formula": "Ba28In11", "space_group": "Imm2", "share_of_atoms": 0.322, "formation_energy_eV_per_atom": -0.395, "structure_is_by_analogy": true}], "energy_above_that_mixture_meV_per_atom": 66}, "notes_on_the_results": {"notes": ["The magnetic order is undecided, since a rougher run with opposed spins, which are slight within the atomic spheres, ended near or below parallel spins and wasn't followed up. DFT often gives a metal weak moments that the real one lacks, so this one's may not be real."]}, "run_times": {"relaxation_and_ground_state": ["The learned potential PET-MAD, first guess at the structure, which DFT may not use (11 atoms): 10 s on 4 vCPUs (AMD EPYC).", "r²SCAN single point, 6 runs (11 atoms): from 17 s (64 k-points, light settings) to 63 s (24 k-points, spin-polarised) on 4 vCPUs (Intel Xeon), summing to 4.2 min.", "r²SCAN single point, 4 runs (spin-polarised, light settings): from 10 s (22 atoms, 32 k-points) to 49 s (11 atoms, 64 k-points) on 16 vCPUs, summing to 94 s.", "r²SCAN relaxation, 5 runs (11 atoms): from 10 s (96 k-points, 5 steps) to 48 s (96 k-points, spin-polarised, 7 steps) on 16 vCPUs, summing to 2.3 min.", "r²SCAN single point with band energies (11 atoms, 192 k-points, bands at 108 k-points, spin-polarised): 47 s on 16 vCPUs (AMD EPYC).", "Together these used 92 vCPU-minutes."]}}